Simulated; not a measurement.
{"formula": "MnPd8Sn2", "space_group": "Immm", "property": "altermagnetism and spin splitting", "method": {"name": "r²SCAN", "program": "dft", "known_error": "Its classing of a given order agreed with a second analysis for all 137 antiferromagnets in our tests, so it is as sure as the calculated order and structure."}, "notes": ["The values leave out spin–orbit coupling.", "The remaining notes are on the crystal's structure and ground state.", "r²SCAN can give a metal moments that are too large, or that the real one lacks, and can choose the wrong order."], "structure": {"cell": {"a": 4.116, "b": 7.259, "c": 12.062}, "sites": [["Mn", "2a", 0, 0, 0], ["Pd", "4h", 0, 0.2148, 0.5], ["Pd", "4j", 0.5, 0, 0.1501], ["Pd", "8l", 0, 0.2648, 0.1603], ["Sn", "4i", 0, 0, 0.319]], "relaxed_in": "r²SCAN", "starting_structure": "a calculated one from the Alexandria database"}, "values": {"is_altermagnet": false, "largest_spin_moment_within_a_sphere_μB": 4.23}, "ground_state": {"method": "r²SCAN", "program": "dft", "energy_above_hull_meV_per_atom": 46, "magnetic_order": "antiferromagnetic"}, "notes_on_the_results": {"notes": ["In the calculated order, spins are parallel out to 7.26 Å, and opposed in all of the Mn–Mn pairs at 7.33 Å and in none at 8.23 Å. The real crystal's pattern can be another.", "It isn't an altermagnet, since a translation takes one spin's atoms to the other's, which makes the two spins' bands the same at every k-point. None of the orders that were searched is one."]}}